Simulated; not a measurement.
{"formula": "LaTe", "space_group": "Fm-3m", "property": "the elastic constants, and the bulk, shear and Young's moduli", "method": {"name": "small strains, starting from the crystal as relaxed in revTPSS", "program": "VASP 6.6.1", "run_in": "revTPSS", "as_run": ["VASP strained the relaxed crystal, in revTPSS."], "in_general": "The cell is strained slightly along each independent direction, its atoms are relaxed, and the elastic constants are read from the stresses, in the ground state's own method and magnetic order. The moduli are Hill's means for a dense polycrystal at 0 K. They say how a perfect crystal gives at first, and nothing of when it yields or breaks. Our DFT code, VASP or ABINIT gives the forces and stresses, and our own scripts fit the constants to them. Outside our DFT code they also relax the atoms, and they correct VASP's stress for its cutoff."}, "notes": ["VASP strained the relaxed crystal, in revTPSS."], "caution": "Some of these results are doubtful; see the notes after them.", "values": {"bulk_modulus_in_GPa": 59, "shear_modulus_in_GPa": 22, "Young's_modulus_in_GPa": 60}, "structure": {"cell": {"a": 6.444}, "sites": [["La", "4a", 0, 0, 0], ["Te", "4b", 0.5, 0.5, 0.5]], "relaxed_in": "revTPSS", "starting_structure": "a measured one from the Crystallography Open Database"}, "notes_on_the_results": {"notes": ["Elastic constants in GPa (atoms relaxed under strains of about 2%): C₁₁ = 155, C₁₂ = 10.5, C₄₄ = 7.4.", "A polycrystal, by Hill's mean: bulk modulus 58.7 GPa, shear modulus 22.5 GPa, Young's modulus 59.8 GPa, Poisson's ratio 0.33. The crystal is so anisotropic that the mean is only a rough guide, since Reuss's and Voigt's bounds put the shear modulus between 11.6 and 33.4 GPa."]}, "run_times": {"this_calculation": ["The learned potential PET-OMat, finite-difference Hessian to precondition DFT's relaxation, 2 runs (2 atoms): 1 s each on 4 vCPUs (AMD EPYC).", "VASP, revTPSS relaxation in a fixed cell for the elastic constants, 2 runs (2 atoms, 18×18×18 k-mesh, 1 step): 3.2 to 5.6 min each on 16 vCPUs (AMD EPYC).", "Together these used 2.4 vCPU-hours."]}}